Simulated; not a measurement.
{"formula": "C17H15IO2S", "space_group": "P-1", "property": "orbital make-up of the electronic states", "method": {"name": "r²SCAN+rVV10, with Löwdin's projections of the states", "program": "our DFT code", "known_error": "In our tests on 61 crystals, our DFT code and VASP agreed within 0.05 eV on a centre and 1 point on a share nine times in ten, but another choice of orbitals often changes a share by 10 to 60% of itself, and typically moves a centre by 0.1 eV, or by 0.3 for an early metal's d and 0.7 for a metal's p."}, "notes": ["Our DFT code projects the states on free atoms' orbitals, made orthogonal by Löwdin's method, and our own script averages over energy, so counts and shares are approximate.", "A shell's centre is the mean energy of the middle 80% of its filled states, over all its element's atoms, and its marks are the means around their 10% and 90% points. Its count includes its share of the bonds, so a formally empty shell has one too.", "What a shell has below the lowest energy that is counted, as in the 2s bands of N, O and F, is left out, so its count can be short.", "Energies are from the valence-band top, and states are counted down to −12 eV. A shell may have gaps between its marks, so its centre is a mean and needn't be a level. Weight in a distant band can pull a mark far out, and the centre too.", "The shares of the highest filled and the lowest empty state are means over any states that are degenerate with them. Those within 0.3 eV can differ, since a flatter band nearby can outweigh that state.", "The rest of the states lies in shells that aren't named, such as most elements' outer s, or in no orbital, as between the atoms.", "These states are calculated without spin–orbit coupling, which would split I 5p.", "The remaining notes are on the crystal's structure and ground state.", "In a crystal of molecules, the gap in r²SCAN+rVV10 was typically 35 to 45% narrower than by G₀W₀ in our tests."], "values": {"filled_shells": {"C 2p": {"electrons_per_atom": 2.8, "centre_eV": -4.93, "lower_mark_eV": -9.2, "upper_mark_eV": -1.2}, "H 1s": {"electrons_per_atom": 0.7, "centre_eV": -5.56, "lower_mark_eV": -9.6, "upper_mark_eV": -3.2}, "O 2p": {"electrons_per_atom": 4.5, "centre_eV": -4.27, "lower_mark_eV": -8.3, "upper_mark_eV": -1.0}, "S 3p": {"electrons_per_atom": 2.7, "centre_eV": -5.34, "lower_mark_eV": -8.9, "upper_mark_eV": -1.2}, "I 5p": {"electrons_per_atom": 4.9, "centre_eV": -1.77, "lower_mark_eV": -4.4, "upper_mark_eV": -0.6}}, "shares_within_0.3_eV_of_the_valence_band_top_percent": {"C 2p": 85, "I 5p": 6, "O 2p": 4, "S 3p": 2, "H 1s": 2, "the rest": 2}, "shares_within_0.3_eV_of_the_conduction_band_bottom_percent": {"C 2p": 85, "O 2p": 5, "H 1s": 3, "S 3p": 2, "the rest": 5}, "shares_of_the_highest_filled_state_percent": {"C 2p": 74, "I 5p": 15, "O 2p": 5, "S 3p": 3, "H 1s": 1, "the rest": 2}, "shares_of_the_lowest_empty_state_percent": {"C 2p": 83, "O 2p": 6, "H 1s": 3, "S 3p": 2, "the rest": 5}}, "structure": {"cell": {"a": 7.377, "b": 9.542, "c": 11.332, "alpha": 75.72, "beta": 82.77, "gamma": 72.08}, "sites": [["C", "2i", -0.0095, 0.4066, 0.3851], ["C", "2i", 0.0048, 0.3112, 0.1925], ["C", "2i", 0.0448, 0.2852, 0.3145], ["C", "2i", 0.0591, 0.1939, 0.1303], ["C", "2i", 0.1394, 0.1373, 0.3666], ["C", "2i", 0.1532, 0.0461, 0.1842], ["C", "2i", 0.193, 0.0179, 0.3067], ["C", "2i", 0.2825, 0.8874, 0.3969], ["C", "2i", 0.2811, 0.9352, 0.5023], ["C", "2i", 0.3037, 0.9442, 0.715], ["C", "2i", 0.3534, 0.8635, 0.6218], ["C", "2i", 0.3754, 0.8791, 0.829], ["C", "2i", 0.4315, 0.3368, 0.0195], ["C", "2i", 0.4357, 0.2895, 0.7192], ["C", "2i", 0.4564, 0.3491, 0.2367], ["C", "2i", 0.4763, 0.7161, 0.6478], ["C", "2i", 0.4951, 0.7313, 0.8559], ["H", "2i", -0.0213, 0.4904, 0.6683], ["H", "2i", 0.0675, 0.575, 0.8543], ["H", "2i", 0.162, 0.566, 0.5882], ["H", "2i", 0.067, 0.37, 0.4687], ["H", "2i", 0.1895, 0.9564, 0.1352], ["H", "2i", 0.2064, 0.0573, 0.6977], ["H", "2i", 0.3356, 0.9439, 0.8995], ["H", "2i", 0.3118, 0.4385, 0.0186], ["H", "2i", 0.3318, 0.2794, 0.6635], ["H", "2i", 0.3592, 0.4626, 0.2197], ["H", "2i", 0.3845, 0.2564, 0.9864], ["H", "2i", 0.3822, 0.3941, 0.7515], ["H", "2i", 0.4559, 0.6333, 0.0452], ["H", "2i", 0.4699, 0.1919, 0.7951], ["H", "2i", 0.477, 0.3475, 0.4232], ["O", "2i", 0.1941, 0.0876, 0.4841], ["O", "2i", 0.209, 0.6931, 0.2959], ["S", "2i", 0.351, 0.701, 0.3759], ["I", "2i", 0.0129, 0.7575, 0.0526]], "relaxed_in": "r²SCAN+rVV10", "starting_structure": "a measured one from the Crystallography Open Database"}, "ground_state": {"method": "r²SCAN+rVV10", "program": "our DFT code", "energy_above_hull_meV_per_atom": 198, "magnetic_order": "none"}, "notes_on_the_results": {"notes": ["The remaining notes are on the crystal's structure and ground state.", "Its volume ends 5% smaller than in the measured structure from which it began. The calculation leaves out thermal and zero-point expansion."]}, "run_times": {"this_property": ["Our DFT code, r²SCAN+rVV10 single point with density of states (72 atoms, 36 k-points, 280-point k-mesh for the density of states): 4.8 min on 16 vCPUs (Intel Xeon)."]}}